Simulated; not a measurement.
{"material": "amorphous Hf₀.₉Y₀.₁O₁.₉₅ on GaN", "family": "amorphous insulators on GaN and silicon carbide", "design": {"channel": "GaN", "host": "Hf", "guest": "Y", "share": 0.1, "nitrogen": 0}, "what": "one cell of amorphous Hf₀.₉Y₀.₁O₁.₉₅", "formula": "Hf32Y4O70", "method": "Quenched from the melt with the learned potential PET-MAD, which also gave the vibrations, and relaxed with its cell in r²SCAN (our DFT code). The gap with vibrations is from one snapshot, so its difference from the gap at rest is noisy. A gap is at Γ. It passes over one filled level for every 20 anions, and up to as many empty ones that are spread over fewer than ten atoms. The optical permittivity is from r²SCAN in VASP.", "check_against_measurements": {"summary": "Barriers for holes were compared with 18 photoemission values from three groups, mostly of simple oxides on GaN. A change of insulator within one group's values was 0.63 eV off, against 1.03 eV for predicting no change, but among the metal oxides alone it was hardly better than predicting no change. Barriers for electrons failed the same check (1.6 eV off, no better than no change), and oxynitrides, the interface's own dipole and the other properties are unchecked.", "properties": {"barrier for holes": {"bar": "missed, with an error in a change of 0.63 eV, where 0.5 was allowed and predicting no change gives 1.03", "least_change_taken_as_resolved": "0.65 eV"}}, "failed": {"barrier for electrons": "an error in a change of 1.63 eV, against a bar of 0.50 and 1.60 for predicting no change"}}, "caveats": ["The hybrid's gaps of these glasses can miss those of real films by about 2 eV either way. Silica's is 9.9 eV against a measured 8.9 (Afanas'ev and Stesmans, 2000), and MgO's barriers on GaN are 2.3 eV for holes and 0.1 for electrons, against a measured 1.2 and 2.8 (Supardan and colleagues, 2019)."], "caution": "Some of these results are doubtful; see the notes after them.", "quench_ps": 13.8, "partly_crystallised": false, "density_g_cm3": 8.524, "optical_permittivity_zz": 4.119, "gap_ev": {"r2scan": 4.69, "hse06": 5.793, "dielectric_dependent_pbe0": 6.488, "dielectric_dependent_pbe0_with_vibrations": 6.27}, "cations": {"Hf": {"anions_around": 6.219, "median_bond_angstrom": 2.106}, "Y": {"anions_around": 7.25, "median_bond_angstrom": 2.376}}, "largest_force_left_ev_angstrom": 0.049, "structure_from_learned_potential": {"lattice_angstrom": [[11.21, 0.0, 0.0], [0.0, 11.21, 0.0], [0.0, 0.0, 11.21]], "sites_fractional": [["Hf", 0.5086, 0.2976, 0.2057], ["O", 0.8231, 0.5028, 0.3777], ["O", 0.3, 0.6357, 0.6974], ["Hf", 0.8237, 0.9628, 0.9212], ["O", 0.4391, 0.7359, 0.5535], ["O", 0.8726, 0.0802, 0.2309], ["O", 0.3339, 0.3072, 0.8867], ["Y", 0.2558, 0.6291, 0.4986], ["O", 0.9522, 0.655, 0.0136], ["O", 0.8933, 0.0366, 0.7635], ["O", 0.1976, 0.9716, 0.7767], ["O", 0.424, 0.052, 0.8755], ["O", 0.8584, 0.5938, 0.627], ["O", 0.4781, 0.4506, 0.1046], ["Hf", 0.7049, 0.0474, 0.3038], ["Hf", 0.0604, 0.8053, 0.4309], ["Y", 0.241, 0.4659, 0.78], ["O", 0.6646, 0.6517, 0.7602], ["Hf", 0.5569, 0.9715, 0.7548], ["Hf", 0.1488, 0.2672, 0.5573], ["O", 0.6194, 0.3783, 0.8271], ["Hf", 0.4981, 0.6318, 0.6972], ["Hf", 0.1993, 0.283, 0.0173], ["O", 0.5753, 0.4196, 0.3358], ["O", 0.2675, 0.7933, 0.8949], ["O", 0.0645, 0.613, 0.4467], ["O", 0.6573, 0.1241, 0.6956], ["Hf", 0.0002, 0.4612, 0.3738], ["O", 0.7089, 0.6583, 0.2133], ["O", 0.6061, 0.693, 0.9996], ["O", 0.1385, 0.2148, 0.382], ["O", 0.1017, 0.1859, 0.154], ["Hf", 0.9798, 0.7982, 0.1084], ["Hf", 0.3172, 0.8495, 0.2263], ["O", 0.4879, 0.8012, 0.2895], ["Y", 0.4261, 0.1077, 0.4942], ["O", 0.5432, 0.2343, 0.0319], ["O", 0.6465, 0.9827, 0.9103], ["O", 0.7677, 0.3305, 0.5856], ["Hf", 0.7985, 0.6851, 0.3568], ["Hf", 0.6271, 0.8048, 0.1552], ["O", 0.1472, 0.2563, 0.7448], ["Hf", 0.9257, 0.2318, 0.1281], ["Hf", 0.7648, 0.6688, 0.9161], ["Hf", 0.1891, 0.9409, 0.968], ["Y", 0.284, 0.5138, 0.184], ["O", 0.2531, 0.1288, 0.5849], ["Hf", 0.9093, 0.4464, 0.694], ["O", 0.3724, 0.2596, 0.3693], ["O", 0.0513, 0.4888, 0.794], ["Hf", 0.2641, 0.1446, 0.2556], ["Hf", 0.7849, 0.7514, 0.639], ["Hf", 0.4903, 0.3837, 0.9413], ["O", 0.7161, 0.8585, 0.324], ["Hf", 0.9779, 0.1214, 0.382], ["O", 0.008, 0.9278, 0.9708], ["O", 0.8, 0.8297, 0.0511], ["O", 0.357, 0.5265, 0.3656], ["O", 0.3126, 0.9971, 0.344], ["O", 0.4362, 0.2238, 0.6815], ["O", 0.6753, 0.6908, 0.4935], ["O", 0.5732, 0.0055, 0.4267], ["O", 0.177, 0.1256, 0.9246], ["O", 0.5132, 0.4697, 0.614], ["O", 0.8788, 0.1266, 0.9824], ["O", 0.9523, 0.7469, 0.2758], ["O", 0.5716, 0.264, 0.4916], ["O", 0.4537, 0.1253, 0.2097], ["O", 0.6474, 0.8788, 0.628], ["Hf", 0.9849, 0.481, 0.9783], ["O", 0.7979, 0.1197, 0.4528], ["O", 0.4658, 0.8665, 0.0645], ["O", 0.892, 0.8021, 0.5039], ["O", 0.1543, 0.8358, 0.1198], ["O", 0.0128, 0.3949, 0.5468], ["O", 0.1043, 0.4681, 0.2367], ["O", 0.8846, 0.4013, 0.1014], ["O", 0.054, 0.9666, 0.3624], ["O", 0.8967, 0.2692, 0.756], ["O", 0.9089, 0.294, 0.3232], ["O", 0.1745, 0.8056, 0.5745], ["O", 0.6739, 0.2268, 0.2601], ["O", 0.2951, 0.0177, 0.1016], ["O", 0.9981, 0.1483, 0.5623], ["Hf", 0.4225, 0.716, 0.9641], ["Hf", 0.7273, 0.3374, 0.3968], ["O", 0.8277, 0.8042, 0.8141], ["O", 0.838, 0.5099, 0.8705], ["O", 0.3113, 0.3016, 0.154], ["O", 0.4055, 0.9736, 0.6511], ["Hf", 0.4352, 0.4024, 0.4612], ["O", 0.2239, 0.7571, 0.3421], ["Hf", 0.4939, 0.0509, 0.0478], ["Hf", 0.5952, 0.2995, 0.6727], ["Hf", 0.5638, 0.828, 0.4543], ["Hf", 0.2928, 0.834, 0.7071], ["O", 0.1806, 0.4635, 0.9937], ["O", 0.0233, 0.2954, 0.9656], ["O", 0.4308, 0.5524, 0.8649], ["O", 0.3396, 0.6839, 0.1162], ["Hf", 0.8288, 0.1501, 0.6314], ["O", 0.268, 0.4122, 0.5686], ["O", 0.4708, 0.7973, 0.7928], ["Hf", 0.2972, 0.1328, 0.7625], ["Hf", 0.0069, 0.1608, 0.8428], ["O", 0.6405, 0.9923, 0.1451]]}, "structure_after_r2scan": {"lattice_angstrom": [[11.176, -0.237, 0.234], [-0.237, 11.187, -0.195], [0.234, -0.195, 11.213]], "sites_fractional": [["Hf", 0.5208, 0.3001, 0.1979], ["O", 0.8226, 0.5028, 0.3777], ["O", 0.2945, 0.6319, 0.6997], ["Hf", 0.8221, 0.958, 0.9255], ["O", 0.4347, 0.7327, 0.5542], ["O", 0.8773, 0.0694, 0.2292], ["O", 0.3341, 0.302, 0.8864], ["Y", 0.2497, 0.6199, 0.5008], ["O", 0.0094, 0.6571, 0.0361], ["O", 0.8842, 0.0405, 0.7658], ["O", 0.2027, 0.9701, 0.775], ["O", 0.425, 0.0558, 0.8674], ["O", 0.8524, 0.5899, 0.6382], ["O", 0.4897, 0.4542, 0.1043], ["Hf", 0.7046, 0.0442, 0.2977], ["Hf", 0.0619, 0.8009, 0.4362], ["Y", 0.2401, 0.4589, 0.7857], ["O", 0.6535, 0.6522, 0.7592], ["Hf", 0.556, 0.9753, 0.7507], ["Hf", 0.151, 0.2627, 0.5559], ["O", 0.6193, 0.3883, 0.822], ["Hf", 0.4894, 0.6312, 0.6943], ["Hf", 0.1982, 0.278, 0.0235], ["O", 0.5848, 0.4172, 0.3314], ["O", 0.2613, 0.7999, 0.8958], ["O", 0.0573, 0.6146, 0.4591], ["O", 0.6501, 0.1302, 0.6946], ["Hf", 0.9989, 0.4595, 0.3856], ["O", 0.7033, 0.6532, 0.2045], ["O", 0.5892, 0.6994, 0.9989], ["O", 0.1422, 0.2061, 0.3816], ["O", 0.0959, 0.1888, 0.1581], ["Hf", 0.9851, 0.8059, 0.1151], ["Hf", 0.3141, 0.8406, 0.2293], ["O", 0.4838, 0.7944, 0.292], ["Y", 0.4239, 0.1061, 0.4873], ["O", 0.5482, 0.2376, 0.0219], ["O", 0.6436, 0.9796, 0.9066], ["O", 0.7719, 0.3266, 0.5828], ["Hf", 0.7926, 0.6798, 0.3454], ["Hf", 0.6182, 0.7986, 0.1577], ["O", 0.1468, 0.2618, 0.7429], ["Hf", 0.9209, 0.2345, 0.1352], ["Hf", 0.7473, 0.6713, 0.9089], ["Hf", 0.1876, 0.9533, 0.9658], ["Y", 0.2941, 0.5114, 0.1905], ["O", 0.2499, 0.1249, 0.5842], ["Hf", 0.9129, 0.4491, 0.701], ["O", 0.3753, 0.2588, 0.3671], ["O", 0.052, 0.4898, 0.8025], ["Hf", 0.2687, 0.1473, 0.2495], ["Hf", 0.7812, 0.7478, 0.6358], ["Hf", 0.489, 0.3859, 0.9406], ["O", 0.7153, 0.8553, 0.3208], ["Hf", 0.979, 0.1126, 0.3791], ["O", 0.0063, 0.9291, 0.9738], ["O", 0.8028, 0.8131, 0.0436], ["O", 0.3697, 0.5281, 0.3691], ["O", 0.3111, 0.9975, 0.3303], ["O", 0.434, 0.228, 0.6741], ["O", 0.6721, 0.6869, 0.4903], ["O", 0.5699, 0.0015, 0.4227], ["O", 0.1615, 0.1295, 0.9145], ["O", 0.5173, 0.4696, 0.6115], ["O", 0.8721, 0.1265, 0.9876], ["O", 0.9544, 0.7412, 0.2787], ["O", 0.5741, 0.2633, 0.485], ["O", 0.466, 0.1266, 0.2068], ["O", 0.651, 0.8797, 0.6231], ["Hf", 0.9883, 0.4871, 0.9883], ["O", 0.7969, 0.1081, 0.4526], ["O", 0.448, 0.8727, 0.0719], ["O", 0.8927, 0.8009, 0.5066], ["O", 0.1596, 0.8638, 0.1276], ["O", 0.0199, 0.3966, 0.5543], ["O", 0.1226, 0.4582, 0.2638], ["O", 0.8908, 0.4079, 0.1195], ["O", 0.0534, 0.9595, 0.3638], ["O", 0.8898, 0.2746, 0.759], ["O", 0.9117, 0.2891, 0.3304], ["O", 0.1773, 0.8021, 0.575], ["O", 0.6898, 0.2256, 0.2478], ["O", 0.2975, 0.0604, 0.0773], ["O", 0.9953, 0.149, 0.5609], ["Hf", 0.4083, 0.7231, 0.96], ["Hf", 0.7304, 0.3354, 0.3936], ["O", 0.8246, 0.8043, 0.8093], ["O", 0.8405, 0.5239, 0.8904], ["O", 0.3198, 0.3037, 0.1526], ["O", 0.4103, 0.9712, 0.6421], ["Hf", 0.4387, 0.4035, 0.4586], ["O", 0.2228, 0.7426, 0.3423], ["Hf", 0.4964, 0.0528, 0.0388], ["Hf", 0.5959, 0.3052, 0.6665], ["Hf", 0.5655, 0.826, 0.4571], ["Hf", 0.2935, 0.8319, 0.7049], ["O", 0.1856, 0.4572, 0.0017], ["O", 0.0208, 0.2983, 0.9742], ["O", 0.4234, 0.5527, 0.8642], ["O", 0.3268, 0.6809, 0.1122], ["Hf", 0.8247, 0.149, 0.6306], ["O", 0.272, 0.4109, 0.5662], ["O", 0.4673, 0.7996, 0.7898], ["Hf", 0.295, 0.1361, 0.7598], ["Hf", 0.9964, 0.1708, 0.8438], ["O", 0.6433, 0.9832, 0.1387]]}, "notes_on_the_results": {"known_limit": "Against 12 measured cases on GaN and SiC, ten of this method's conduction edges were within about 0.8 eV, as often high as low. MgO's was about 3 eV too low, and that of an oxide of Al and Ti 1.5 eV too high. So a change in the barrier for electrons between insulators was no better than predicting none. "}, "run_times": ["r²SCAN and HSE06 on the channel's crystal in our DFT code (4 atoms): 11 s on 16 vCPUs (Intel Xeon).", "melt, quench and vibrations of the glass with PET-MAD, 6 runs (106 atoms): 2,317 to 2,906 s each on 4 vCPUs (AMD EPYC).", "r²SCAN relaxation of the glass in our DFT code, 6 runs (106 atoms): 122 to 735 s each on 16 vCPUs (AMD EPYC, Intel Xeon).", "levels of the glass in our DFT code, once with HSE06 and twice with dielectric-dependent PBE0, 6 runs (106 atoms): 489 to 1,132 s each on 16 vCPUs (AMD EPYC, Intel Xeon).", "melt and quench of the insulator on the channel with PET-MAD, 10 runs (283 atoms): 680 to 2,618 s each on 16 vCPUs (AMD EPYC, Intel Xeon).", "r²SCAN relaxation of the stack in our DFT code, 10 runs (373 atoms): 371 to 1,405 s each on 16 vCPUs (AMD EPYC, Intel Xeon)."]}